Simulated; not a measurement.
{"formula": "In4Te3", "space_group": "Pnnm", "property": "relaxed structure and ground state", "method": {"name": "r²SCAN", "program": "VASP 6.6.1", "in_general": "The crystal is relaxed with density functional theory in VASP, a plane-wave PAW code, using r²SCAN, a meta-GGA functional, with spin. DFT starts from a learned potential's guess (PET-MAD or PET-OMat) where that lies near the starting structure, and from the starting structure too where the guess goes far. A few collinear magnetic orders are tried wherever a moment survives, and the relaxation keeps the starting symmetry unless such an order lowers it. All this is at 0 K, for perfectly ordered crystals, without zero-point energy, spin–orbit coupling, a Hubbard U or long-range dispersion forces. VASP gives the energies, forces and stresses, and our own optimiser moves the atoms and the cell, with the stress corrected for the finite cutoff.", "caveats": ["Spin–orbit coupling, which is left out, may narrow or close this gap. In our tests on 257 tellurides, pooled over methods from PBE and r²SCAN to hybrids and G₀W₀, it took 0.2 eV off the gap in the median, and up to 0.6."]}, "values": {"volume_Å3_per_atom": 33.17, "density_g_per_cm3": 6.02, "formation_energy_eV_per_atom": -0.4, "cohesive_energy_eV_per_atom": 2.74, "band_gap_eV": 0.36, "least_direct_gap_eV": 0.36, "magnetic_order": "none"}, "structure": {"cell": {"a": 12.963, "b": 16.065, "c": 4.46}, "sites": [["In", "4g", 0.0287, 0.1877, 0], ["In", "4g", 0.1093, 0.4296, 0], ["In", "4g", 0.1459, 0.0415, 0], ["In", "4g", 0.1533, 0.7152, 0], ["Te", "4g", 0.353, 0.4301, 0], ["Te", "4g", 0.3589, 0.0988, 0], ["Te", "4g", 0.3597, 0.7764, 0]], "relaxed_in": "r²SCAN", "starting_structure": "a measured one from the Crystallography Open Database", "before_relaxation": {"space_group": "Pnnm", "cell": {"a": 12.756, "b": 15.63, "c": 4.441}, "sites": [["In", "4g", 0.0248, 0.1831, 0], ["In", "4g", 0.1019, 0.4276, 0], ["In", "4g", 0.1459, 0.036, 0], ["In", "4g", 0.1551, 0.7154, 0], ["Te", "4g", 0.3519, 0.4223, 0], ["Te", "4g", 0.3605, 0.0965, 0], ["Te", "4g", 0.3626, 0.7739, 0]]}}, "measured": ["Measured at an unlisted temperature: a = 12.756 Å, b = 15.630 Å and c = 4.441 Å (Hogg and Sutherland, Acta Crystallographica B 29, 2483, 1973; COD 2106339). The relaxed volume is 4.9% larger. In the measured cell, the relaxed fractional coordinates put every atom within 0.13 Å of its measured place."], "notes_on_the_results": {"notes": ["Relaxed In₄Te₃: space group Pnnm, 28 atoms in the primitive cell, 33.17 Å³ per atom, 6.02 g/cm³", "Neighbours: In1 has 2 In at 2.80 and 2.83 Å and 2 Te at 3.02 Å [2 more Te at 3.71 Å]. In2 has 5 Te (1 at 3.16, 2 at 3.35 and 2 at 3.54 Å) and 1 In at 3.63 Å [2 more Te at 3.96 Å]. In3 and In4 have 1 In at 2.80 to 2.83 Å and 3 Te at 2.85 to 2.91 Å [InTe₃, with angles of 100, 101, 102 and 106°]. Te1 has 3 In (2 at 2.86 and 1 at 3.16 Å). Te2 has 5 In (3 at 2.91 and 2 at 3.54 Å). Te3 has 5 In (1 at 2.85, 2 at 3.02 and 2 at 3.35 Å).", "DFT ends in this structure both from the starting structure and from a learned potential's guess.", "Formation energy: −0.400 eV per atom, from tetragonal In (space group I4/mmm) and trigonal Te (space group P3_121).", "Magnetism: no moments survive from a start with parallel spins.", "Band gap (r²SCAN): 0.36 eV, direct, at Γ. Spin–orbit coupling, which is left out, may narrow or close this gap. In our tests on 257 tellurides, pooled over methods from PBE and r²SCAN to hybrids and G₀W₀, it took 0.2 eV off the gap in the median, and up to 0.6."]}, "run_times": {"this_calculation": ["The learned potential PET-MAD, first guess at the structure, which DFT may not use (28 atoms): 17 s on 4 vCPUs (AMD EPYC).", "VASP, r²SCAN single point, 2 runs (28 atoms, 6 k-points, spin-polarised, light settings): 19 to 21 min each on 4 vCPUs (AMD EPYC).", "The learned potential PET-OMat, finite-difference Hessian to precondition DFT's relaxation, 3 runs (28 atoms): 13 to 15 s each on 4 vCPUs, summing to 41 s.", "VASP, r²SCAN relaxation, 3 runs (28 atoms): from 28 min (6 k-points, 6 steps) to 97 min (24 k-points, 10 steps) on 16 vCPUs (AMD EPYC), summing to 3.4 h.", "VASP, r²SCAN single point with band energies (28 atoms, 24 k-points, bands at 70 k-points): 62 min on 16 vCPUs (AMD EPYC).", "Together these used 73 vCPU-hours."]}}